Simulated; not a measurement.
{"formula": "AgPt(PO4)2", "space_group": "P-1", "property": "Bader charges", "method": {"name": "r²SCAN, with Bader's analysis of the density", "program": "our DFT code", "known_error": "In our tests on over 100 crystals, our DFT code's and VASP's mean charges of an element differed by 0.01 e in the median, and by about 0.3 e at most, in perchlorates, where our DFT code's match a calculation with all the electrons."}, "notes": ["Sites are numbered by element in the order of the structure's list, and are given only where an element's atoms differ by 0.05 e or more.", "A Bader charge is not an oxidation state: in a salt it's usually smaller, and in an alloy it also counts how the atoms share the space.", "Our own script averages the atoms' charges, and gives any maximum of the density on a bond between two like atoms of a non-metal or metalloid to those atoms.", "Electrons between the atoms, as in an electride, count as an atom's unless the density has a maximum there.", "The values leave out spin–orbit coupling.", "The remaining notes are on the crystal's structure and ground state.", "Without a U, r²SCAN can turn an insulating oxide or halide with moments into a metal.", "r²SCAN can give a metal moments that are too large, or that the real one lacks, and can choose the wrong order."], "values": {"mean_charges_e": {"Ag": 0.95, "Pt": 1.92, "P": 3.86, "O": -1.32}, "charges_of_unlike_sites_e": {"O1": -1.32, "O2": -1.3, "O3": -1.37, "O4": -1.31}, "mean_basin_volumes_Å3": {"Ag": 24.1, "Pt": 11.7, "P": 2.9, "O": 14.3}}, "structure": {"cell": {"a": 4.713, "b": 4.726, "c": 8.171, "alpha": 82.71, "beta": 83.36, "gamma": 60.84}, "sites": [["Ag", "1a", 0, 0, 0], ["Pt", "1h", 0.5, 0.5, 0.5], ["P", "2i", 0.1908, 0.1983, 0.2935], ["O", "2i", 0.1309, 0.5119, 0.6471], ["O", "2i", 0.1968, 0.872, 0.3575], ["O", "2i", 0.2187, 0.2175, 0.1054], ["O", "2i", 0.4864, 0.2103, 0.35]], "relaxed_in": "r²SCAN", "starting_structure": "a calculated one from the Alexandria database"}, "ground_state": {"method": "r²SCAN", "program": "our DFT code", "energy_above_hull_meV_per_atom": 64, "magnetic_order": "ferromagnetic"}, "notes_on_the_results": {"notes": ["The remaining notes are on the crystal's structure and ground state.", "The crystal's relaxation began in space group R-3 with 12 atoms in the primitive cell, and didn't keep that symmetry.", "The ground state's Fermi level lies about 0.3 eV below a gap of about 2.4 eV, with 1 hole between them for every 12 atoms.", "Spin–orbit coupling takes the ground state's density of states at the Fermi level from 0.27 to 0.34 per eV per atom."]}, "run_times": {"this_property": ["Our DFT code, r²SCAN single point with Bader charges (12 atoms, 594 k-points, spin-polarised): 89 s on 16 vCPUs (AMD EPYC)."]}}